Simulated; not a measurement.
{"formula": "Zr2NiAl", "space_group": "P2_1/m", "property": "electric field gradients and quadrupole couplings", "method": {"name": "r²SCAN", "program": "our DFT code", "known_error": "In our tests on 74 crystals, 83 quadrupole couplings of various elements lay typically 10% from the measured ones, and within 25% four times in five, though small ones can be far off."}, "notes": ["The gradients are for atoms at rest. Vzz is the tensor's principal value of largest size. A coupling is the size of eQVzz/h, for the isotope's tabulated quadrupole moment Q (Stone, IAEA, INDC(NDS)-0833, 2021). A site's number counts its element's sites in the structure's order.", "The gradient at Ni is less sure than the known error says. In our repeats of gradients over 0.3 × 10²¹ V/m² that passed our other checks, our DFT code's and VASP's sizes differed by over a quarter at 17 of 48 sites of Ni and 12 of 44 of Ir, against 4% of all others."], "caution": "Some of these results are doubtful; see the notes after them.", "structure": {"cell": {"a": 5.71, "b": 4.516, "c": 5.76, "beta": 108.03}, "sites": [["Zr", "2e", 0.1335, 0.25, 0.4271], ["Zr", "2e", 0.751, 0.25, 0.8728], ["Ni", "2e", 0.2448, 0.25, 0.8984], ["Al", "2e", 0.593, 0.25, 0.303]], "relaxed_in": "r²SCAN", "starting_structure": "a calculated one from the Alexandria database"}, "values": {"sites": {"Zr1": {"Vzz_1e21_V_per_m2": 5.58, "asymmetry": 0.67, "isotope": "91Zr", "quadrupole_coupling_size_MHz": 23.8, "highest_NQR_line_MHz": 6.64}, "Zr2": {"Vzz_1e21_V_per_m2": 3.44, "asymmetry": 1.0, "isotope": "91Zr", "quadrupole_coupling_size_MHz": 14.6, "highest_NQR_line_MHz": 3.87}, "Ni": {"Vzz_1e21_V_per_m2": -2.2, "asymmetry": 0.75, "isotope": "61Ni", "quadrupole_coupling_size_MHz": 8.6, "highest_NQR_line_MHz": 4.68}, "Al": {"Vzz_1e21_V_per_m2": -2.07, "asymmetry": 0.29, "Vzz_axis": "at 25° to its shortest bond (to Ni)", "isotope": "27Al", "quadrupole_coupling_size_MHz": 7.32, "highest_NQR_line_MHz": 2.16}}}, "ground_state": {"method": "r²SCAN", "program": "our DFT code", "energy_above_hull_meV_per_atom": 74, "magnetic_order": "none"}, "notes_on_the_results": {"notes": ["By Löwdin's projections, Al's p orbital along the axis of Vzz holds 0.92 electrons, and the two across it 0.83 each on average. These counts move charge from anions to cations, so they compare only between sites with like neighbours, and to about 0.03 electron. In our tests an imbalance of under 0.2 electron followed the gradient poorly.", "At Zr1, Zr2 and Ni, a coarser mesh of k-points may change the gradient by up to a quarter, or by 0.04 × 10²¹ V/m² where it is small.", "Where the asymmetry is near 1, Vzz's sign and axis say little."]}, "run_times": {"this_property": ["Our DFT code, r²SCAN single point with electric field gradients, 2 runs (8 atoms): 12 s (1,232 k-points) and 20 s (2,800 k-points) on 16 vCPUs (AMD EPYC).", "Our DFT code, r²SCAN single point (8 atoms, 648 k-points): 10 s on 16 vCPUs (AMD EPYC).", "Together these used 11 vCPU-minutes."]}}